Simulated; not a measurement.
{"formula": "Li2PdP2O7", "space_group": "Imma", "property": "relaxed structure and formation energy", "method": {"name": "r²SCAN", "program": "dft", "known_error": "On oxides and halides in our tests, it missed measured formation enthalpies by 0.07 eV per atom and volumes by 1% on average. Its competing phases and elements may have used any of our builds. Put on one zero, their energies agreed within 0.13 meV per atom in nine of ten, but about one magnetic run in fifty ended in another state."}, "notes": ["The hull is built from a list of measured and predicted phases of these elements, in the same method. Most of those were relaxed by a learned potential and then loosely by DFT, which in a few left the potential's cell as it was.", "In our tests the cohesive energies of 22 transition metals missed by 0.4 eV per atom on average, and a compound carries its elements' errors in proportion.", "A label such as O1 counts that element's sites, in the structure's order.", "The formation energy is relative to bcc Li, fcc Pd (ferromagnetic in r²SCAN, unlike the real metal; the moments lower that metal by about 10 meV per Pd atom), black P (measured enthalpies usually start from red P or else from white P, which lies higher) and O₂ molecules.", "In our tests on compounds of Rh, Ir, Pd, Pt or Au with oxygen or a halogen, the gap in r²SCAN was typically 30 to 50% narrower than HSE06's, which may itself be too wide."], "structure": {"cell": {"a": 6.389, "b": 13.036, "c": 7.177}, "sites": [["Li", "8g", 0.25, 0.0212, 0.25], ["Pd", "4c", 0.25, 0.25, 0.25], ["P", "8h", 0, 0.1399, 0.5549], ["O", "4e", 0, 0.25, 0.6554], ["O", "8h", 0, 0.0585, 0.7018], ["O", "16j", 0.2003, 0.1352, 0.4351]], "relaxed_in": "r²SCAN", "before_relaxation": {"source": "a calculated one from the Materials Project", "space_group": "Imma", "cell": {"a": 7.043, "b": 13.13, "c": 6.533}, "sites": [["Li", "8g", 0.25, 0.0216, 0.25], ["Pd", "4c", 0.25, 0.25, 0.25], ["P", "8h", 0, 0.1399, 0.58], ["O", "4e", 0, 0.25, 0.6937], ["O", "8h", 0, 0.0553, 0.7371], ["O", "16j", 0.1849, 0.1353, 0.4494]]}}, "values": {"formation_energy_eV_per_atom": -2.146, "energy_above_hull_meV_per_atom": 7, "cohesive_energy_eV_per_atom": 4.97, "band_gap_eV": 1.3, "gap_is_direct": false, "least_direct_gap_eV": 1.32, "density_g_per_cm3": 3.27, "volume_Å3_per_atom": 12.45, "magnetic_order": "none", "dimensions_of_bonding": 3, "is_polar": false, "nearest_neighbours_Å": {"P–O": 1.5, "Li–O": 1.94, "Pd–O": 2.03}, "neighbours": {"Li": "4 O (2 at 1.94 and 2 at 2.02 Å) [LiO₄, with angles of 85, 99, 115 and 130°]", "Pd": "4 O at 2.03 Å [PdO₄ square, angles 85 to 95°]", "P": "4 O (1 at 1.50, 2 at 1.54 and 1 at 1.61 Å)", "O1": "2 P at 1.61 Å (127° apart)", "O2": "1 P at 1.50 Å and 2 Li at 1.94 Å", "O3": "1 P at 1.54 Å, 1 Li at 2.02 Å and 1 Pd at 2.03 Å"}, "shortest_distances_of_other_pairs_Å": {"Li–Pd": 2.98, "Li–Li": 3.19, "Pd–Pd": 3.19}, "lowest_mixture_of_other_formulas": [{"formula": "LiPO3", "space_group": "P2/c", "share_of_atoms": 0.833, "formation_energy_eV_per_atom": -2.458}, {"formula": "PdO", "space_group": "P4_2/mmc", "share_of_atoms": 0.167, "formation_energy_eV_per_atom": -0.586, "structure_is_from": "the Materials Project"}], "energy_above_that_mixture_meV_per_atom": 0}, "measured": ["Measured: volume 11.42 Å³/atom (diffraction)."], "notes_on_the_results": {"notes": ["DFT reaches this structure both by itself and after a learned potential has taken the relaxation's first steps. No distortion of lower symmetry was looked for, except any that an order of spins or orbitals brings, so the crystal may be unstable against one.", "Through its 4 O, Li shares an edge with 1 Pd, and corners with 2 Li (Li–O–Li 111°) and 4 P. Through its 4 O, Pd shares edges with 2 Li, and corners with 4 P. Through its 4 O, P shares corners with 4 Li, 2 Pd and 1 P (P–O–P 127°).", "The crystal lies 7 meV per atom above another structure of this formula, one built by analogy with a form of Na₂PdP₂O₇, in space group Imma too but with its atoms arranged differently. That structure has a formation energy of −2.153 eV per atom and 11.4 Å³ per atom, and is listed with 24 atoms in its primitive cell. On its own mesh of k-points, that structure's gap is 1.8 eV in r²SCAN.", "No moments survive from a start with parallel spins.", "The band gap is indirect, from Γ to the zone-boundary point k = (0, 0.5, 0.5). The least direct gap lies at the zone-boundary point k = (0, 0.5, 0.5). Here k is in the reciprocal axes of the conventional cell."]}, "run_times": {"relaxation_and_ground_state": ["The learned potential PET-MAD, first guess at the structure, which DFT may not use (24 atoms): 17 s on 4 vCPUs (AMD EPYC).", "r²SCAN single point, 3 runs (24 atoms): from 21 s (32 k-points, spin-polarised) to 24 s (128 k-points) on 4 vCPUs (AMD EPYC), summing to 68 s.", "r²SCAN relaxation (24 atoms, 32 k-points, 7 steps): 9 s on 16 vCPUs (AMD EPYC).", "r²SCAN relaxation, 2 runs (24 atoms, 3×3×3 k-mesh): 13 s (3 steps) and 21 s (7 steps) on 4 vCPUs (AMD EPYC).", "r²SCAN single point with band energies (24 atoms, 32 k-points, bands at 60 k-points): 18 s on 16 vCPUs (AMD EPYC).", "r²SCAN single point with band energies (24 atoms, 32 k-points, bands at 20 k-points): 21 s on 4 vCPUs (AMD EPYC).", "Together these used 17 vCPU-minutes."]}}